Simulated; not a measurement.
{"fragment": "SiCH3", "formula": "SiCH3", "face": "HfSi(210)", "about": "Part of a network of reactions for the thermal atomic layer deposition of HfSi on itself. The slab was cut from the crystal at rev-vdW-DF2's lattice (a = 6.878, b = 3.778, c = 5.234 Å), and is 6.0 Å thick, with its lowest 42% of atoms held and Si outermost. In rev-vdW-DF2 it had the lowest surface energy of 39 endings of 9 low-index faces that aren't polar, each in its smallest cell, at chemical potentials midway between those of the film's equilibria with its two neighbouring solids. In rev-vdW-DF2's tests of this slab with Cl, CO and an adatom, a finer k-mesh than the energies' moved an energy of adsorption by up to 0.004 eV (0.2%), a wider cell (where the site was the same) by 0.009 eV (0.5%), and more held layers by 0.07 eV (4.1%), where the percentages are of those energies' mean size.", "method": "Plane-wave PAW DFT. rev-vdW-DF2 made the structures and vibrations, from starts that learned potentials proposed, and r²SCAN+rVV10, optB88-vdW and RPBE are single points on those structures. optB88-vdW is close kin to rev-vdW-DF2, so their agreement shows little, and RPBE has no dispersion, so it binds large fragments too weakly. A star marks what is adsorbed. Each fragment is alone in its cell on a clean face, where a film that grows is crowded and rough. Energies are electronic, with no zero-point energy unless they say so. The slab is Hf24Si24, with its lowest 20 atoms held, in a cell of 1.07 nm² by 22.5 Å, with a dipole correction. Its k-mesh is 2×2 shifted for structures and 3×3 for energies, which are extrapolated from a Gaussian smearing of 0.2 eV. Each energy had a search for lower electronic states. rev-vdW-DF2's also tested for a magnet, and the other methods have spin only where it found one. Free molecules and solids were relaxed in rev-vdW-DF2 too, in cells and meshes of their own, and each method has one cutoff for them and the slab. Atoms count as bonded within 1.22 times the sum of their covalent radii plus 0.1 Å, and hollows of different stacking aren't told apart. Wavenumbers are with the slab held still, so by the reduced mass the stretch of a bond to one of its atoms is too low, by up to about half where that atom is much the lighter.", "search": "The learned potential PET-MAD relaxed 40 starts, which were made by docking it at random sites. It then tried 16 changes to the lowest. Another learned potential relaxed 96 more starts. DFT relaxed 5 of the proposed structures.", "known_errors": ["Against 9 binding energies of H, O and small molecules on Ru, Rh and Ir, derived from measurements, the mean absolute error was 0.33 eV (29% of the mean size) in rev-vdW-DF2, 0.49 (43%) in r²SCAN+rVV10, 0.33 (29%) in optB88-vdW and 0.29 (25%) in RPBE. In rev-vdW-DF2, all of them were too strong. RPBE's error is mostly that of NH₃ and two alkanes, which it binds too weakly or not at all. In rev-vdW-DF2, 7 differences between them of over 0.2 eV (0.61 on average) were 25% off, and 100% had the right sign. So rev-vdW-DF2 missed our pass mark (0.2 eV and 25%, with differences under 50% off and 85% right in sign). Trends between faces are barely tested. No measured case had a halogen, a precursor or a large ligand, or was on Mo or a compound.", "A random 75 early fragments were searched again, about three times as hard and from another seed. In rev-vdW-DF2 that found a state over 0.1 eV lower (3% of a mean formation energy) in 6 of them, by at most 0.8 eV. The larger ones among them had had about 50 to 65 starts on PET-MAD, where later ones have 112."], "formation_energy_eV": {"reaction": "CH4(g) + SiH4(g) → SiCH3* + 2.5 H2(g)", "rev-vdW-DF2": 0.22, "r²SCAN+rVV10": 0.31, "optB88-vdW": 0.35, "RPBE": 0.8, "range": "0.58 eV, 138% of their mean size (0.13 eV without RPBE)", "signs": "agree"}, "in_rev-vdW-DF2": {"bonded": "Si to 3 Hf and 1 Si", "bonds_to_the_slab_Å": {"Si5–Si(s)": [2.35], "Si5–Hf(s)": [2.73, 2.75, 3.15]}, "own_bonds_Å": {"C1–H2": 1.1, "C1–H3": 1.1, "C1–H4": 1.1, "C1–Si5": 1.91}, "bader_charge_e": -0.39, "bader_charges_e": {"C1": -0.69, "H2": 0.03, "H3": 0.0, "H4": 0.03, "Si5": 0.24}, "work_function_eV": {"clean": 4.4, "with_it": 4.16}, "d_band_centre_of_the_bonded_atoms_when_clean_eV": 1.4, "largest_move_of_a_slab_atom_Å": 0.39, "wavenumbers_cm-1": "64 84 100 107 172 268 653 727 733 1216 1382 1391 2914 2988 3024", "poses_and_their_eV_above_it_on_the_structures_mesh": [["Si to 3 Hf and 1 Si", 0.0], ["C to 1 Hf; H to 1 Hf; Si to 2 Hf and 1 Si", 0.05], ["Si to 2 Hf and 1 Si", 0.09]], "structure_Å": "C1 0.00 0.00 2.65; H2 -1.06 -0.03 2.92; H3 0.36 -1.04 2.53; H4 0.57 0.46 3.47; Si5 0.27 1.06 1.09; Si(s) -0.36 0.38 -1.07; Hf(s) 2.09 1.70 -0.84; Hf(s) 1.45 -1.45 -0.40; Hf(s) -0.88 3.09 -0.37"}, "run_times": ["a search for a fragment's poses with the learned potential PET-MAD (53 atoms): 111 s on 16 vCPUs (AMD EPYC).", "relaxations with a learned potential, and not DFT (53 atoms): 21 s on one shared H100.", "rev-vdW-DF2 relaxation of a slab, 6 runs (48 to 53 atoms): 69 to 185 s each on 16 vCPUs (AMD EPYC, Intel Xeon).", "rev-vdW-DF2 single point on a slab, with a search for lower electronic states, 4 runs (48 to 53 atoms): 25 to 310 s each on 16 vCPUs (Intel Xeon).", "r²SCAN+rVV10 single point on a slab, with a search for lower electronic states, 2 runs (48 to 53 atoms): 90 to 141 s each on 16 vCPUs (AMD EPYC).", "optB88-vdW single point on a slab, with a search for lower electronic states, 2 runs (48 to 53 atoms): 50 to 121 s each on 16 vCPUs (AMD EPYC, Intel Xeon).", "RPBE single point on a slab, with a search for lower electronic states, 2 runs (48 to 53 atoms): 24 to 36 s each on 16 vCPUs (AMD EPYC).", "rev-vdW-DF2 force constants of an adsorbate by finite differences in the DFT code (53 atoms): 331 s on 16 vCPUs (AMD EPYC)."]}